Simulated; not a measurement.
{"formula": "Cu2NpCl6", "space_group": "P2_1/c", "property": "Mössbauer parameters", "of": {"nucleus": "237Np"}, "method": {"name": "r²SCAN+rVV10", "program": "dft", "known_error": "In our tests its isomer shifts missed 6 measured ones by 6 mm/s on average, of a range of 92."}, "notes": ["The parameters are for atoms at rest. They are calculated with harder PAW data than usual. Velocities are for the γ ray of 59.54 keV. They are calculated without the U, on the structure and in the magnetic order that r²SCAN+U+rVV10 gave. The coupling is eQVzz, for the ground level's tabulated quadrupole moment Q of +3886 mb (Stone, IAEA, INDC(NDS)-0833, 2021).", "The isomer shift is against NpAl₂, from the density at the nucleus by a straight line that is fitted to the measured shifts of 6 sites. So few sites, of which only one is in a metal, make the known error itself unsure. The one of Np(VI) was missed by 16 mm/s when it was left out of the fit. We haven't compared this nucleus's calculated couplings with measured ones.", "Spin–orbit coupling is left out, which can move the gradients at and beside Np. In our tests it moved some heavy elements' by next to nothing, and Bi's in Bi₂Se₃ by over half.", "The gradients are those of the magnetic state, whose order, uneven filling of the orbitals or slight distortion can give a site a gradient or an asymmetry that the structure's symmetry forbids.", "The remaining notes are on the crystal's structure and ground state.", "A partly filled 5f shell has several states in r²SCAN, and a calculation can end in one that is up to 0.1 eV per atom above the lowest, with another gap and another ranking of the magnetic orders.", "The ground state's moments on neptunium are the spins alone, without the orbital moments that spin–orbit coupling brings. The real moments on neptunium, and their order, may be quite different, or they may vanish.", "r²SCAN puts the filled 5f levels of neptunium too high and the empty ones too low, so the real gap may be much wider than r²SCAN's, as it was by 1.5 to 2 eV in our tests of three dioxides.", "r²SCAN+U+rVV10 can choose the wrong magnetic order, or give one to a crystal that really has none."], "caution": "The crystal's structure or ground state is in some doubt; see the notes after the results.", "structure": {"cell": {"a": 6.169, "b": 6.278, "c": 12.545, "beta": 117.01}, "sites": [["Cu", "4e", 0.4357, 0.1635, 0.8415], ["Np", "2a", 0, 0, 0], ["Cl", "4e", 0.0574, 0.1775, 0.8264], ["Cl", "4e", 0.2579, 0.6717, 0.0002], ["Cl", "4e", 0.4115, 0.1745, 0.1633]], "relaxed_in": "r²SCAN+U+rVV10 (U = 3 eV on Cu)", "starting_structure": "a calculated one from the Alexandria database"}, "values": {"sites": {"Np": {"isomer_shift_mm_per_s": 1, "quadrupole_coupling_mm_per_s": null}}}, "ground_state": {"method": "r²SCAN+U+rVV10", "program": "dft", "energy_above_hull_meV_per_atom": 0, "magnetic_order": "ferromagnetic", "kind_of_order_is_decided_in_this_method": false}, "notes_on_the_results": {"notes": ["At Np the calculation gives a quadrupole coupling eQVzz of +23.64 mm/s, from Vzz = +12.1 at 80° to its shortest bond (to Cl) and η = 0.56, with Vzz in 10²¹ V/m².", "No quadrupole coupling is given as a value, since the f shell may be partly filled, and this calculation can't be relied on for which of its orbitals are filled.", "No hyperfine field is given, since at Np it usually comes mostly from the 5f electrons' orbital moment, which needs spin–orbit coupling.", "The remaining notes are on the crystal's structure and ground state.", "The crystal's relaxation moved far from the starting structure.", "The crystal's strongest bonds, judged by their lengths, formed chains before its relaxation, and now form a three-dimensional network.", "The magnetic order is undecided, since the lowest states are too close to rank with confidence.", "The gap depends on the order: in r²SCAN+U+rVV10 and on the same k-points, another state, with opposed spins and no net moment, has a gap that is 0.15 eV wider."]}, "run_times": {"this_property": ["r²SCAN+rVV10 single point, 2 runs (18 atoms, spin-polarised): 37 s (24 k-points) and 78 s (90 k-points) on 16 vCPUs (AMD EPYC).", "r²SCAN+rVV10 single point with electric field gradients (18 atoms, 90 k-points, spin-polarised, 800 eV cutoff): 8.4 min on 16 vCPUs (Intel Xeon).", "Together these used 2.8 vCPU-hours."]}}